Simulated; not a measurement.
{"formula": "Sc3Hf4N8", "space_group": "C2/m", "property": "optical response and colour of a metal", "method": {"name": "r²SCAN", "program": "dft", "known_error": "In our tests on 21 metals, its reflectance near 633 nm missed the measured one by 4 percentage points in the median, but by 19 to 28 in copper, TiN and AuAl₂, and in an earlier test by 38 in VN."}, "notes": ["The spectrum is that of independent particles, without local fields or spin–orbit coupling. The free electrons' damping isn't calculated, but taken as 0.1 eV. The transitions between bands are smeared by 0.1 eV, and their lifetimes, which would smooth peaks and dips, are left out.", "A reflectance is a flat surface's at normal incidence, and the colour is that of its mirror reflection in daylight. They and ε are means over polarisations. The film is free-standing and has that mean ε, and the sunlight is AM1.5G. The sphere is far smaller than the wavelength, and a value for a range is a mean over photon energy.", "The lowest plasmon is taken as the first energy at which ε₁ rises through zero with an ε₂ under 2, or under 5 if that zero is sharp. The strongest peak of energy loss can lie far higher."], "values": {"unscreened_plasma_energy_of_free_electrons_eV": 3.91, "least_unscreened_plasma_energy_over_polarisations_eV": 3.6, "polarisation_of_plasmon_and_onset": "in the direction in which the crystal conducts best", "lowest_plasmon_eV": 1.48, "interband_onset_eV": null, "width_of_clear_window_above_plasmon_eV": 0.97, "reflectance_percent": {"450 nm": 28, "550 nm": 23, "633 nm": 18, "650 nm": 16}, "permittivity_at_633_nm": {"ε1": 6.0, "ε2": 1.0}, "interband_ε2": {"0.5 eV": 0.28, "0.75 eV": 0.23, "1 eV": 0.19, "1.25 eV": 0.27, "1.5 eV": 0.44, "2 eV": 0.93, "3 eV": 5.9, "5 eV": 4.6}, "colour_CIELAB": {"L*": 54, "a*": -3, "b*": -9, "C*": 10}, "sunlight_absorbed_by_an_opaque_piece_percent": 64, "daylight_through_a_10_nm_film_percent": 73, "width_of_hyperbolic_range_eV": 0.15, "absorption_of_a_small_sphere_in_water_um2_per_um3": {"400 to 700 nm": 5.1, "700 to 1350 nm": 19}, "mean_interband_ε2_from_800_to_2500_nm": 0.26}, "structure": {"cell": {"a": 8.934, "b": 8.999, "c": 6.357, "beta": 134.62}, "sites": [["Sc", "2a", 0, 0, 0], ["Sc", "4e", 0.25, 0.25, 0], ["Hf", "2b", 0, 0.5, 0], ["Hf", "2d", 0, 0.5, 0.5], ["Hf", "4f", 0.25, 0.25, 0.5], ["N", "4g", 0, 0.2516, 0], ["N", "4h", 0, 0.26, 0.5], ["N", "4i", 0.2604, 0, 0.5052], ["N", "4i", 0.2661, 0, 0.0247]], "relaxed_in": "r²SCAN", "starting_structure": "a calculated one from the Alexandria database"}, "ground_state": {"method": "r²SCAN", "program": "dft", "energy_above_hull_meV_per_atom": 79, "magnetic_order": "none"}, "notes_on_the_results": {"notes": ["The free electrons' plasma energy is 3.91 eV (4.2 perpendicular to the ab plane, 3.9 along b and 3.6 along a). The plasmon is given for light polarised in the direction in which the crystal conducts best. With the transitions between bands, the lowest plasmon lies at 1.48 eV, where that polarisation's ε₁ rises through zero and ε₂, with the free electrons' part, is 0.93.", "Up to 8 eV, the mean ε₂ of the transitions between bands has a local peak of 8.2 at 3.4 eV. For light polarised in the direction in which the crystal conducts best, the ε₂ of the transitions between bands is already over 1 at 0.3 eV, the lowest energy that is looked at, so no onset is given. But it falls under 1 higher up. Counting only energies below 5 eV, it stays there longest from 0.40 eV, and that stretch ends at 2.45 eV. It stays under 1 from the plasmon up to 2.45 eV, which is a clear window of 0.97 eV.", "At 633 nm, by axis, ε is 4.1 + 0.62i perpendicular to the ab plane, 5.6 + 1.4i along b and 8.4 + 1.0i along a. Depending on the polarisation, the reflectance runs from 12 to 24%, a contrast of 12 points.", "Between 0.5 and 5 eV, a small sphere of it in water absorbs with its most prominent peak at 1.12 eV, where its cross-section for each volume is 46 μm² per μm³ and ε is −3.4 + 1.2i for the polarisation that absorbs most. The sphere's plasmon needs ε₁ near −3.5 and a small ε₂.", "From 1.24 eV to 1.39 eV the crystal is hyperbolic: ε₁ is negative for one polarisation and positive for another, and in both larger in size than ε₂. The loss matters least at 1.30 eV, where ε is −2.5 + 1.2i perpendicular to the ab plane and 1.8 + 0.83i along a. Its lower end is set by the positive ε₁, and just beyond it ε is 0.80 + 0.90i along a. Its upper end is set by the negative ε₁, and just beyond it ε is −1.0 + 1.0i perpendicular to the ab plane."]}, "run_times": {"this_property": ["r²SCAN single point with independent-particle optics (15 atoms, 7×7×7 k-mesh, 94 empty bands): 15 min on 16 vCPUs (AMD EPYC)."]}}